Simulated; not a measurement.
{"formula": "SrLa2Au3", "space_group": "P4/mmm", "property": "relaxed structure and formation energy", "method": {"name": "r²SCAN", "program": "our DFT code", "known_error": "On alloys and other crystals with few anions or none in our tests, it missed measured formation enthalpies by 0.05 eV per atom and volumes by 1.5% on average. Its competing phases and elements may have used any of our builds. Put on one zero, their energies agreed within 0.13 meV per atom in nine of ten, but about one magnetic run in fifty ended in another state."}, "notes": ["A learned potential took the relaxation's first steps, and DFT finished it. No distortion of lower symmetry was looked for, except any that an order of spins or orbitals brings, so the crystal may be unstable against one.", "The values with spin–orbit coupling rest on a further run, with no atom moved. All the others leave it out. In our tests on six compounds, our DFT code and VASP differed by 0.01 eV per atom on average in the coupling's effect on the formation energy.", "The hull is built from a list of measured and predicted phases of these elements, in the same method. Most of those were relaxed by a learned potential and then loosely by DFT, which in a few left the potential's cell as it was.", "In our tests the cohesive energies of 22 transition metals missed by 0.4 eV per atom on average, and a compound carries its elements' errors in proportion.", "The states at the Fermi level are averaged over about 0.1 eV.", "A label such as Au1 counts that element's sites, in the structure's order.", "The formation energy is relative to fcc Sr (ferromagnetic in r²SCAN, unlike the real metal; the moments lower that metal by about 8 meV per Sr atom), double hcp La and fcc Au.", "Our list of phases has no other structure of this formula, so none was compared."], "structure": {"cell": {"a": 3.793, "c": 11.397}, "sites": [["Sr", "1a", 0, 0, 0], ["La", "2g", 0, 0, 0.3331], ["Au", "1d", 0.5, 0.5, 0.5], ["Au", "2h", 0.5, 0.5, 0.1843]], "relaxed_in": "r²SCAN", "before_relaxation": {"source": "a calculated one from the Alexandria database", "space_group": "P4/mmm", "cell": {"a": 3.797, "c": 11.514}, "sites": [["Sr", "1a", 0, 0, 0], ["La", "2g", 0, 0, 0.3338], ["Au", "1d", 0.5, 0.5, 0.5], ["Au", "2h", 0.5, 0.5, 0.1837]]}}, "values": {"formation_energy_eV_per_atom": -0.827, "energy_above_hull_meV_per_atom": 46, "cohesive_energy_eV_per_atom": 4.15, "band_gap_eV": 0.0, "states_at_fermi_level_per_eV_per_atom": 0.73, "unenhanced_sommerfeld_coefficient_mJ_per_K2_per_mol_of_atoms": 1.73, "density_g_per_cm3": 9.69, "volume_Å3_per_atom": 27.32, "magnetic_order": "none", "formation_energy_with_spin_orbit_eV_per_atom": -0.839, "band_gap_with_spin_orbit_eV": 0.0, "states_at_fermi_level_with_spin_orbit_per_eV_per_atom": 0.71, "dimensions_of_bonding": 3, "is_polar": false, "nearest_neighbours_Å": {"La–Au": 3.17, "Sr–Au": 3.41}, "neighbours": {"Sr": "8 Au at 3.41 Å, 4 Sr at 3.79 Å and 2 La at 3.80 Å", "La": "8 Au (4 at 3.17 and 4 at 3.29 Å), 5 La (4 at 3.79 and 1 at 3.80 Å) and 1 Sr at 3.80 Å", "Au1": "8 La at 3.29 Å and 2 Au at 3.60 Å", "Au2": "4 La at 3.17 Å, 4 Sr at 3.41 Å and 1 Au at 3.60 Å"}, "lowest_mixture_of_other_formulas": [{"formula": "LaAu", "space_group": "Cmcm", "share_of_atoms": 0.667, "formation_energy_eV_per_atom": -0.9, "structure_is_from": "the Materials Project"}, {"formula": "SrAu", "space_group": "P2_1/m", "share_of_atoms": 0.333, "formation_energy_eV_per_atom": -0.822, "structure_is_from": "the Materials Project"}], "energy_above_that_mixture_meV_per_atom": 46}, "notes_on_the_results": {"notes": ["No lower state came from starting with parallel or opposed spins."]}, "run_times": {"relaxation_and_ground_state": ["The learned potential PET-MAD, first guess at the structure, which DFT may not use (6 atoms): 12 s on 4 vCPUs (AMD EPYC).", "Our DFT code, r²SCAN single point, 13 runs: from 6 s (6 atoms, 196 k-points, light settings) to 21 s (12 atoms, 98 k-points, spin-polarised, light settings) on 4 vCPUs (AMD EPYC), summing to 2.6 min.", "Our DFT code, r²SCAN single point (12 atoms, 128 k-points, spin-polarised, light settings): 13 s on 16 vCPUs (AMD EPYC).", "Our DFT code, r²SCAN relaxation (6 atoms, 256 k-points, 5 steps): 16 s on 4 vCPUs (AMD EPYC).", "Our DFT code, r²SCAN single point with band energies (6 atoms, 288 k-points, bands at 126 k-points): 17 s on 4 vCPUs (AMD EPYC).", "Our DFT code, r²SCAN single point with density of states (6 atoms, 128 k-points, 1,024-point k-mesh for the density of states): 15 s on 4 vCPUs (AMD EPYC).", "Our DFT code, r²SCAN+SOC single point with density of states (6 atoms, 128 k-points, 1,024-point k-mesh for the density of states): 15 s on 16 vCPUs (AMD EPYC).", "Together these used 22 vCPU-minutes."]}}